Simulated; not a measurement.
{"formula": "Mg2AuAlSe4", "space_group": "I-42m", "property": "spin–orbit splittings at the band edges", "method": {"name": "r²SCAN with spin–orbit coupling", "program": "dft", "known_error": "In our tests on 11 semiconductors with no atom heavier than tellurium, r²SCAN's split-off energies were typically 5% under the measured ones (in Carrier and Wei, arXiv:cond-mat/0403409), while its gaps are usually too narrow, and its spin splittings have had only one test against measurement (Sakano et al., arXiv:1205.3005)."}, "notes": ["The bands, and so the gap, were made self-consistent with spin–orbit coupling, with no atom moved.", "Coordinates of k are in the reciprocal axes of the conventional cell.", "The remaining notes are on the crystal's structure and ground state.", "The gap in r²SCAN+rVV10 is typically 20 to 30% too narrow, by our tests."], "structure": {"cell": {"a": 5.92, "c": 11.374}, "sites": [["Mg", "4d", 0, 0.5, 0.25], ["Au", "2a", 0, 0, 0], ["Al", "2b", 0, 0, 0.5], ["Se", "8i", 0.2324, 0.2324, 0.3783]], "relaxed_in": "r²SCAN+rVV10", "starting_structure": "a calculated one from the Alexandria database"}, "values": {"r²SCAN_gap_without_the_coupling_eV": 1.72, "r²SCAN_gap_with_the_coupling_eV": 1.64, "valence_top_at": "near k = (0.37, 0, 0.96)", "conduction_bottom_at": "Γ", "valence_spin_splitting_meV": 34, "conduction_spin_splitting_meV": 0, "conduction_spin_splitting_coefficient_α_eV_Å": 0.09}, "ground_state": {"method": "r²SCAN+rVV10", "program": "dft", "energy_above_hull_meV_per_atom": 74, "magnetic_order": "none"}, "notes_on_the_results": {"notes": ["Without the coupling, neither edge is a threefold level that lies clear of the other bands, so no split-off energy is given.", "Spins at the valence edge: the band's two branches lie 34 meV apart. The edge is a valley away from the k-points at which time reversal makes them meet, so it has no linear coefficient. Of such points the band comes nearest to the edge at Γ, 81 meV lower, near which its branches part by 2αk, with α of 0.20 eV Å across [0 0 1] and next to nothing along it.", "Spins at the conduction edge: the band's two branches lie within 1 meV of each other. Near Γ they part by 2αk, with a linear coefficient α of 0.09 eV Å across [0 0 1] and next to nothing along it. The spins turn the opposite way to k as k goes round the point, in Dresselhaus's pattern. Their component along any one axis makes up at most 50% of their squared length, with each direction of k weighted by its splitting squared. Rashba's pattern makes up 0% of the spins' squared length, with the same weights."]}, "run_times": {"this_property": ["r²SCAN single point, 2 runs (8 atoms): 11 s (75 k-points) and 15 s (200 k-points) on 4 vCPUs (AMD EPYC).", "r²SCAN single point with band energies, 2 runs (8 atoms, 75 k-points): 12 s (bands at 10 k-points) and 19 s (bands at 50 k-points) on 4 vCPUs (AMD EPYC).", "r²SCAN+SOC single point with band energies (8 atoms, 75 k-points, with a search for the band edges over many further k-points): 20 s on 16 vCPUs (AMD EPYC).", "Together these used 9.1 vCPU-minutes."]}}